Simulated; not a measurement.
{"formula": "Zn3MoN4", "space_group": "Pmn2_1", "property": "electric field gradients and quadrupole couplings", "method": {"name": "r²SCAN", "program": "dft", "known_error": "In our tests on 74 crystals, 83 quadrupole couplings of various elements lay typically 10% from the measured ones, and within 25% four times in five, though small ones can be far off."}, "notes": ["The gradients are for atoms at rest. Vzz is the tensor's principal value of largest size. A coupling is the size of eQVzz/h, for the isotope's tabulated quadrupole moment Q (Stone, IAEA, INDC(NDS)-0833, 2021). A site's number counts its element's sites in the structure's order.", "The remaining notes are on the crystal's structure and ground state.", "The gap in r²SCAN is typically 20 to 30% too narrow, by our tests."], "caution": "Some of these results are doubtful; see the notes after them.", "values": {"sites": {"Zn1": {"Vzz_1e21_V_per_m2": 2.1, "asymmetry": 0.84, "isotope": "67Zn", "quadrupole_coupling_size_MHz": 6.21, "highest_NQR_line_MHz": 1.68}, "Zn2": {"Vzz_1e21_V_per_m2": 1.35, "asymmetry": 0.65, "isotope": "67Zn", "quadrupole_coupling_size_MHz": 3.97, "highest_NQR_line_MHz": 1.11}, "Mo": {"Vzz_1e21_V_per_m2": 1.13, "asymmetry": 0.23, "isotope": "95Mo", "quadrupole_coupling_size_MHz": 0.599, "highest_NQR_line_MHz": 0.178}, "N1": {"Vzz_1e21_V_per_m2": -1.04, "asymmetry": 0.24, "Vzz_axis": "towards a neighbouring Mo", "isotope": "14N", "quadrupole_coupling_size_MHz": 0.514, "highest_NQR_line_MHz": 0.415}, "N2": {"Vzz_1e21_V_per_m2": -1.19, "asymmetry": 0.15, "Vzz_axis": "along c (towards a neighbouring Mo)", "isotope": "14N", "quadrupole_coupling_size_MHz": 0.589, "highest_NQR_line_MHz": 0.463}, "N3": {"Vzz_1e21_V_per_m2": -1.07, "asymmetry": 0.16, "Vzz_axis": "towards a neighbouring Mo", "isotope": "14N", "quadrupole_coupling_size_MHz": 0.527, "highest_NQR_line_MHz": 0.416}}}, "structure": {"cell": {"a": 6.499, "b": 5.622, "c": 5.297}, "sites": [["Zn", "2a", 0, 0.1669, 0], ["Zn", "4b", 0.2486, 0.3323, 0.4989], ["Mo", "2a", 0, 0.8299, 0.5001], ["N", "2a", 0, 0.1429, 0.6163], ["N", "2a", 0, 0.8289, 0.1505], ["N", "4b", 0.2368, 0.6735, 0.6158]], "relaxed_in": "r²SCAN", "starting_structure": "a calculated one from the Materials Project"}, "ground_state": {"method": "r²SCAN", "program": "dft", "energy_above_hull_meV_per_atom": 0, "magnetic_order": "none"}, "notes_on_the_results": {"notes": ["By Löwdin's projections, N1's p orbital along the axis of Vzz holds 1.46 electrons, and the two across it 1.53 each on average; N2's p orbital along the axis of Vzz holds 1.46 electrons, and the two across it 1.52 each on average; N3's p orbital along the axis of Vzz holds 1.46 electrons, and the two across it 1.53 each on average. These counts move charge from anions to cations, so they compare only between sites with like neighbours, and to about 0.03 electron. In our tests an imbalance of under 0.2 electron followed the gradient poorly.", "Where the asymmetry is near 1, Vzz's sign and axis say little."]}, "run_times": {"this_property": ["r²SCAN single point with electric field gradients (16 atoms, 200 k-points): 24 s on 4 vCPUs (AMD EPYC).", "r²SCAN single point (16 atoms, 200 k-points): 32 s on 4 vCPUs (AMD EPYC).", "Together these used 3.7 vCPU-minutes."]}}